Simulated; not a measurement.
{"formula": "Ba8RhIn2", "space_group": "C2/m", "property": "Bader charges", "method": {"name": "r²SCAN, with Bader's analysis of the density", "program": "our DFT code", "known_error": "In our tests on over 100 crystals, our DFT code's and VASP's mean charges of an element differed by 0.01 e in the median, and by about 0.3 e at most, in perchlorates, where our DFT code's match a calculation with all the electrons."}, "notes": ["Sites are numbered by element in the order of the structure's list, and are given only where an element's atoms differ by 0.05 e or more.", "A Bader charge is not an oxidation state: in a salt it's usually smaller, and in an alloy it also counts how the atoms share the space.", "Our own script averages the atoms' charges, and gives any maximum of the density on a bond between two like atoms of a non-metal or metalloid to those atoms.", "Electrons between the atoms, as in an electride, count as an atom's unless the density has a maximum there.", "The remaining notes are on the crystal's structure and ground state.", "r²SCAN can give a metal moments that are too large, or that the real one lacks, and can choose the wrong order."], "structure": {"cell": {"a": 20.569, "b": 6.159, "c": 7.965, "beta": 110.2}, "sites": [["Ba", "4i", 0.0951, 0, 0.3889], ["Ba", "4i", 0.1466, 0, 0.9364], ["Ba", "4i", 0.288, 0, 0.721], ["Ba", "4i", 0.4804, 0, 0.2127], ["Rh", "2a", 0, 0, 0], ["In", "4i", 0.321, 0, 0.3054]], "relaxed_in": "r²SCAN", "starting_structure": "a calculated one from the Alexandria database"}, "values": {"mean_charges_e": {"Ba": 0.83, "Rh": -2.28, "In": -2.19}, "charges_of_unlike_sites_e": {"Ba1": 0.74, "Ba2": 0.9, "Ba3": 0.85, "Ba4": 0.84}, "mean_basin_volumes_Å3": {"Ba": 37.3, "Rh": 48.5, "In": 63.1}}, "ground_state": {"method": "r²SCAN", "program": "our DFT code", "energy_above_hull_meV_per_atom": 57, "magnetic_order": "ferromagnetic"}, "run_times": {"this_property": ["Our DFT code, r²SCAN single point with Bader charges (11 atoms, 200 k-points, spin-polarised): 1.9 min on 16 vCPUs (Intel Xeon)."]}}